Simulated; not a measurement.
{"formula": "Ba2HoTaO6", "space_group": "Fm-3m", "property": "relaxed structure and formation energy", "method": {"name": "r²SCAN", "program": "our DFT code", "known_error": "On compounds of trivalent lanthanides with 4f in the core in our tests, it missed measured volumes by 1.5% and five formation enthalpies by 0.1 eV per atom on average. Its competing phases and elements may have used one too. Put on one zero, their energies agreed within 0.13 meV per atom in nine of ten, but about one magnetic run in fifty ended in another state."}, "notes": ["A learned potential took the relaxation's first steps, and DFT finished it. No distortion of lower symmetry was looked for, except any that an order of spins or orbitals brings, so the crystal may be unstable against one.", "The values with spin–orbit coupling rest on a further run, with no atom moved. All the others leave it out. In our tests on six compounds, our DFT code and VASP differed by 0.01 eV per atom on average in the coupling's effect on the formation energy.", "The hull is built from a list of measured and predicted phases of these elements, in the same method. Most of those were relaxed by a learned potential and then loosely by DFT, which in a few left the potential's cell as it was.", "The formation energy is relative to bcc Ba, hcp Ho (taken without spin, though weak 5d moments would lower that metal by about 20 meV per atom in r²SCAN with 4f frozen), bcc Ta and O₂ molecules.", "Ho is calculated as trivalent, with its 4f electrons held in the core, so their moment and levels are left out. Its PAW file is pslibrary's, regenerated with an added f projector that was set by agreement with VASP.", "Holding 4f in the core leaves false steps in formation energy from one lanthanide to the next. In our tests against measurement, and relative to La₂O₃, the sesquioxides in plain r²SCAN are bound too weakly by 0.4 eV for each Pr, 0.25 for Nd and 0.1 for Sm, and too strongly by up to 0.1 for Tb to Er and 0.2 for Tm. Gd's and Lu's, with 4f in the valence, are 0.15 and 0.2 too weak on that scale. The steps are smaller in alloys. The energy above the hull mostly cancels these steps. A frozen 4f shell overstates the lanthanides' contraction. In our r²SCAN tests against measured cells, insulators' volumes were typically 2% too large with Pr or Nd and 1 to 2% too small with Dy to Tm, against 0.5% too large with Y, La or Lu.", "The gap in r²SCAN is usually too narrow, but the 4f levels that are left out, above all Pr's and Tb's, can really lie inside a wide gap, and make the real one narrower still.", "With spin–orbit coupling a gap in r²SCAN is usually too narrow, so it needn't be nearer the real one than the gap without.", "Its values with spin–orbit coupling are our DFT code's without it, plus the changes that VASP finds in r²SCAN, since our DFT code can't add it with our PAW files that hold 4f electrons in the core."], "values": {"formation_energy_eV_per_atom": -3.499, "energy_above_hull_meV_per_atom": 0, "band_gap_eV": 4.01, "gap_is_direct": true, "least_direct_gap_eV": 4.01, "density_g_per_cm3": 7.92, "volume_Å3_per_atom": 15.02, "magnetic_order_without_4f_moments": "none", "formation_energy_with_spin_orbit_eV_per_atom": -3.486, "band_gap_with_spin_orbit_eV": 3.9, "least_direct_gap_with_spin_orbit_eV": 3.9, "dimensions_of_bonding": 3, "is_polar": false, "nearest_neighbours_Å": {"Ta–O": 1.99, "Ho–O": 2.22, "Ba–O": 2.99}, "neighbours": {"Ba": "12 O at 2.99 Å [BaO₁₂ cuboctahedron]", "Ho": "6 O at 2.22 Å [HoO₆ octahedron]", "Ta": "6 O at 1.99 Å [TaO₆ octahedron]", "O": "1 Ta at 1.99 Å, 1 Ho at 2.22 Å and 4 Ba at 2.99 Å"}, "shortest_distances_of_other_pairs_Å": {"Ba–Ho": 3.65, "Ba–Ta": 3.65}, "lowest_mixture_of_other_formulas": [{"formula": "Ba4Ta2O9", "space_group": "P6_3/m", "share_of_atoms": 0.75, "formation_energy_eV_per_atom": -3.232, "structure_is_from": "the Materials Project"}, {"formula": "Ho2O3", "space_group": "Ia-3", "share_of_atoms": 0.25, "formation_energy_eV_per_atom": -3.946, "structure_is_from": "the Materials Project"}], "energy_above_that_mixture_meV_per_atom": -88}, "structure": {"cell": {"a": 8.438}, "sites": [["Ba", "8c", 0.25, 0.25, 0.25], ["Ho", "4a", 0, 0, 0], ["Ta", "4b", 0.5, 0.5, 0.5], ["O", "24e", 0.2637, 0, 0]], "relaxed_in": "r²SCAN", "before_relaxation": {"source": "a calculated one from the Materials Project", "space_group": "Fm-3m", "cell": {"a": 8.519}, "sites": [["Ba", "8c", 0.25, 0.25, 0.25], ["Ho", "4a", 0, 0, 0], ["Ta", "4b", 0.5, 0.5, 0.5], ["O", "24e", 0.2635, 0, 0]]}}, "notes_on_the_results": {"notes": ["Through its 12 O, Ba shares faces with 6 Ba, 4 Ho and 4 Ta, and corners with 12 Ba. Through its 6 O, Ho shares faces with 8 Ba, and corners with 6 Ta. Through its 6 O, Ta shares faces with 8 Ba, and corners with 6 Ho.", "Another structure of this formula, one from the Materials Project in space group I4/m, lies 1 meV per atom below the crystal, which counts as a tie, and has nearly the same volume.", "The relaxed crystal is itself among the listed phases, one from the Materials Project, and the Materials Project or the COD lists a sample in its space group.", "No moments survive from a start with parallel spins.", "The band gap is direct, at Γ.", "In VASP's r²SCAN, the gap with spin–orbit coupling is 3.90 eV, against 4.01 eV without it. Its band edges weren't searched for again with spin–orbit coupling, so its gap with that may be too wide."]}, "run_times": {"relaxation_and_ground_state": ["The learned potential PET-OMat, first guess at the structure, which DFT may not use (10 atoms): 8 s on 4 vCPUs (AMD EPYC).", "Our DFT code, r²SCAN single point, 2 runs (10 atoms): 8 s (4×4×4 k-mesh, spin-polarised) and 11 s (7×7×7 k-mesh) on 4 vCPUs (AMD EPYC).", "Our DFT code, r²SCAN relaxation (10 atoms, 4×4×4 k-mesh, 5 steps): 11 s on 4 vCPUs (AMD EPYC).", "Our DFT code, r²SCAN single point with band energies, 2 runs (10 atoms, 4×4×4 k-mesh): 8 s (bands at 2 k-points) and 12 s (bands at 32 k-points) on 4 vCPUs (AMD EPYC)."]}}